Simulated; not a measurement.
{"formula": "SrCaZnAl", "space_group": "Amm2", "property": "relaxed structure and formation energy", "method": {"name": "r²SCAN", "program": "dft", "known_error": "On alloys and other crystals with few anions or none in our tests, it missed measured formation enthalpies by 0.05 eV per atom and volumes by 1.5% on average. Its competing phases and elements may have used any of our builds. Put on one zero, their energies agreed within 0.13 meV per atom in nine of ten, but about one magnetic run in fifty ended in another state."}, "notes": ["The hull is built from a list of measured and predicted phases of these elements, in the same method. Most of those were relaxed by a learned potential and then loosely by DFT, which in a few left the potential's cell as it was.", "The states at the Fermi level are averaged over about 0.1 eV.", "The formation energy is relative to fcc Sr (ferromagnetic in r²SCAN, unlike the real metal; the moments lower that metal by about 8 meV per Sr atom), fcc Ca, hcp Zn and fcc Al.", "Our list of phases has no other structure of this formula, so none was compared."], "values": {"formation_energy_eV_per_atom": -0.213, "energy_above_hull_meV_per_atom": 57, "cohesive_energy_eV_per_atom": 2.45, "band_gap_eV": 0.0, "states_at_fermi_level_per_eV_per_atom": 0.57, "unenhanced_sommerfeld_coefficient_mJ_per_K2_per_mol_of_atoms": 1.35, "density_g_per_cm3": 3.04, "volume_Å3_per_atom": 30.01, "magnetic_order": "none", "dimensions_of_bonding": 3, "is_polar": true, "nearest_neighbours_Å": {"Zn–Al": 2.51, "Ca–Al": 3.17, "Sr–Zn": 3.22}, "neighbours": {"Sr": "3 Zn (1 at 3.22 and 2 at 3.24 Å), 4 Al at 3.53 Å and 6 Ca (2 at 3.85 and 4 at 4.04 Å)", "Ca": "3 Al (2 at 3.17 and 1 at 3.33 Å), 4 Zn at 3.50 Å and 6 Sr (2 at 3.85 and 4 at 4.04 Å)", "Zn": "2 Al at 2.51 Å (131° apart), 3 Sr (1 at 3.22 and 2 at 3.24 Å) and 4 Ca at 3.50 Å", "Al": "2 Zn at 2.51 Å (131° apart), 3 Ca (2 at 3.17 and 1 at 3.33 Å) and 4 Sr at 3.53 Å"}, "lowest_mixture_of_other_formulas": [{"formula": "Ca2Zn2Al", "space_group": "Immm", "share_of_atoms": 0.625, "formation_energy_eV_per_atom": -0.328, "structure_is_by_analogy": true}, {"formula": "Sr8Al7", "space_group": "P2_13", "share_of_atoms": 0.268, "formation_energy_eV_per_atom": -0.244, "structure_is_from": "the Materials Project"}, {"formula": "Sr", "share_of_atoms": 0.107}], "energy_above_that_mixture_meV_per_atom": 57}, "structure": {"cell": {"a": 4.578, "b": 4.91, "c": 10.679}, "sites": [["Sr", "2a", 0, 0, 0], ["Ca", "2b", 0.5, 0, 0.2895], ["Zn", "2a", 0, 0, 0.6983], ["Al", "2b", 0.5, 0, 0.6016]], "relaxed_in": "r²SCAN", "before_relaxation": {"source": "a calculated one from the Alexandria database", "space_group": "Amm2", "cell": {"a": 4.647, "b": 4.479, "c": 11.484}, "sites": [["Sr", "2a", 0, 0, 0], ["Ca", "2b", 0.5, 0, 0.291], ["Zn", "2a", 0, 0, 0.7063], ["Al", "2b", 0.5, 0, 0.5929]]}}, "notes_on_the_results": {"notes": ["DFT reaches this structure both by itself and after a learned potential has taken the relaxation's first steps. No distortion of lower symmetry was looked for, except any that an order of spins or orbitals brings, so the crystal may be unstable against one.", "No moments survive from a start with parallel spins."]}, "run_times": {"relaxation_and_ground_state": ["The learned potential PET-MAD, first guess at the structure, which DFT may not use (4 atoms): 12 s on 4 vCPUs (AMD EPYC).", "r²SCAN single point, 4 runs (4 atoms): from 5 s (256 k-points, light settings) to 21 s (72 k-points, spin-polarised) on 4 vCPUs (Intel Xeon), summing to 55 s.", "r²SCAN relaxation, 3 runs (4 atoms): from 7 s (120 k-points, 2 steps) to 21 s (336 k-points, 5 steps) on 4 vCPUs (Intel Xeon), summing to 38 s.", "r²SCAN relaxation (4 atoms, 1,760 k-points, 5 steps): 28 s on 16 vCPUs (Intel Xeon).", "r²SCAN single point with band energies (4 atoms, 420 k-points, bands at 304 k-points): 15 s on 4 vCPUs (Intel Xeon).", "Together these used 15 vCPU-minutes."]}}